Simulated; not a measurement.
{"step": "Mo(acac)2* → Mo(CH3C(O)CHC(CH2)O)(acac)* + H*", "abbreviations": {"acac": "acetylacetonate, C5H7O2"}, "face": "Mo(321)", "about": "Part of a network of reactions for the thermal atomic layer deposition of Mo on itself. The slab was cut from the crystal at rev-vdW-DF2's lattice (a = 3.149 Å), and is 8.2 Å thick, with its lowest 45% of atoms held. It has narrow (110) terraces, between close-packed steps. In rev-vdW-DF2's tests of this slab with Cl, CO and an adatom, a finer k-mesh than the energies' moved an energy of adsorption by up to 0.02 eV (0.9%), a wider cell (where the site was the same) by 0.010 eV (0.5%), and more held layers by 0.007 eV (0.4%), where the percentages are of those energies' mean size.", "method": "Plane-wave PAW DFT in our DFT code. rev-vdW-DF2 made the structures and vibrations, from starts that learned potentials proposed, and r²SCAN+rVV10, optB88-vdW and RPBE are single points on those structures. optB88-vdW is close kin to rev-vdW-DF2, so their agreement shows little, and RPBE has no dispersion, so it binds large fragments too weakly. A star marks what is adsorbed. Each fragment is alone in its cell on a clean face, where a film that grows is crowded and rough. Energies are electronic, with no zero-point energy unless they say so. The slab is Mo99, with its lowest 45 atoms held, in a cell of 1.67 nm² by 25 Å, with a dipole correction. Its k-mesh is 2×2 shifted for structures and 2×2 shifted for energies, which are extrapolated from a Gaussian smearing of 0.2 eV. Each energy had a search for lower electronic states. rev-vdW-DF2's also tested for a magnet, and the other methods have spin only where it found one. Wavenumbers are with the slab held still, so by the reduced mass the stretch of a bond to one of its atoms is too low, by up to about half where that atom is much the lighter. Reactants and products are each at their lowest found, and apart, from runs that aren't among those timed here. Atoms count as bonded within 1.22 times the sum of their covalent radii plus 0.1 Å, and hollows of different stacking aren't told apart.", "search": "The learned potential PET-MAD began 18 scans and 40 guesses with the bonds half made, and refined the lowest, which it also tried at 24 other places. Another learned potential climbed from 32 copies of the lowest tops. DFT tried 3 of the lowest paths, and a lower one may exist. Moves between sites and conformers are taken to be faster than the step. One calculator jumped between all these structures, which is the likely cause of any warning on its trajectory's energy.", "known_errors": ["Against 15 barriers of small molecules on Ru, Rh, Ir and NiAl, derived from measurements (three are those of functionals that match molecular beams, one of them RPBE), the mean absolute error was 0.41 eV (46% of the mean size) in rev-vdW-DF2, 0.50 (55%) in r²SCAN+rVV10, 0.35 (39%) in optB88-vdW and 0.16 (18%) in RPBE. On average rev-vdW-DF2 put the 7 from the gas 0.56 eV (77%) too low, the 5 splittings on the surface 0.29 eV (31%) too low and the 3 recombinations 0.28 eV (22%) too high. In rev-vdW-DF2, 29 differences between them of over 0.2 eV (0.87 on average) were 58% off, and 86% had the right sign. So rev-vdW-DF2 missed our pass mark (0.2 eV and 25%, with differences under 50% off and 85% right in sign). RPBE met it. Trends between faces are barely tested. No measured case had a halogen, a precursor or a large ligand, or was on Mo or a silicide.", "In all 26 whole reactions that were checked against tabulated enthalpies (of metal halides, carbonyls and RuO₄), all four methods put the way from the gaseous precursor to the film too far uphill, by a mean 1.6 to 1.9 eV a molecule (47% to 57% of the mean size). Their spread doesn't show this error, and how it's shared among the steps is unknown.", "A random 162 steps were searched again on PET-MAD alone, about three times as hard and from another seed. In rev-vdW-DF2 its top was over 0.1 eV lower (about 14% of a typical barrier) in 24, and that much higher in 11. Only 10 of the lower ones were converged saddles that lead to the products, and those were at most 0.5 eV lower.", "As a test of the program alone, VASP made r²SCAN+rVV10 single points on the same structures for 1099 steps of smaller fragments without spin. Its barriers differed from our DFT code's by a mean 0.004 eV (0.6% of their mean size), and by at most 0.03."], "outcome": "The top is a saddle that was converged on DFT's forces, with a negative curvature along its mode. DFT relaxations from its two sides gave the structures before and after it. Those could stop at 0.05 eV/Å, so either may be a shelf and no true minimum.", "reaction_energy_eV": {"rev-vdW-DF2": -0.47, "r²SCAN+rVV10": -0.51, "optB88-vdW": -0.35, "RPBE": -0.1, "range": "0.41 eV, 115% of their mean size (0.16 eV without RPBE)", "signs": "agree"}, "in_rev-vdW-DF2": {"apart": {"Mo(acac)2*": "Mo to 6 Mo; C to 1 Mo (×5); O to 2 Mo (×2); O to 1 Mo; O to 3 Mo", "Mo(CH3C(O)CHC(CH2)O)(acac)*": "Mo to 6 Mo; C to 2 Mo (×5); C to 1 Mo; O to 1 Mo (×4)", "H*": "H to 2 Mo"}, "along_the_path": {"before": {"eV_against_the_top_on_the_structures_mesh": -0.1, "parting_C11–H14_Å": 1.16, "bonded": "Mo to 6 Mo; C to 2 Mo; O to 1 Mo (×4); C to 1 Mo (×4); C to 3 Mo; H to 1 Mo"}, "top": {"eV_against_the_top_on_the_structures_mesh": 0.0, "parting_C11–H14_Å": 1.41, "bonded": "Mo to 5 Mo; C to 2 Mo (×2); O to 1 Mo (×4); C to 1 Mo (×5); H to 1 Mo"}, "after": {"eV_against_the_top_on_the_structures_mesh": -0.65, "parting_C11–H14_Å": 3.01, "bonded": "Mo to 6 Mo; C to 2 Mo (×2); O to 1 Mo (×4); C to 1 Mo (×5); H to 3 Mo"}}, "at_the_top": {"bonds_to_the_slab_Å": {"Mo1–Mo(s)": [2.59, 2.92, 2.96, 2.98, 3.0], "C6–Mo(s)": [2.46, 2.65], "O7–Mo(s)": [2.12], "C8–Mo(s)": [2.29], "C10–Mo(s)": [2.47, 2.64], "C11–Mo(s)": [2.37], "H14–Mo(s)": [1.84], "O15–Mo(s)": [2.18], "C20–Mo(s)": [2.19], "O21–Mo(s)": [2.24], "C22–Mo(s)": [2.69], "C24–Mo(s)": [2.2], "O29–Mo(s)": [2.17]}, "own_bonds_Å": {"C2–C6": 1.5, "Mo1–O7": 2.1, "C6–O7": 1.39, "C6–C8": 1.43, "C8–C10": 1.45, "C10–C11": 1.47, "Mo1–O15": 2.08, "C10–O15": 1.39, "C16–C20": 1.5, "Mo1–O21": 2.04, "C20–O21": 1.38, "C20–C22": 1.43, "C22–C24": 1.42, "C24–C25": 1.5, "Mo1–O29": 2.08, "C24–O29": 1.39}, "bader_charge_e": -2.01, "bader_charges_e": {"Mo1": 1.23, "C2": -0.01, "C6": 0.34, "O7": -1.1, "C8": -0.18, "C10": 0.34, "C11": -0.13, "O15": -1.09, "C16": 0.04, "C20": 0.36, "O21": -1.08, "C22": -0.12, "C24": 0.35, "C25": 0.04, "O29": -1.08}, "work_function_eV": {"clean": 4.46, "with_it": 3.59}, "d_band_centre_of_the_bonded_atoms_when_clean_eV": -0.18, "moment_of_the_cell_μB": 0.3, "largest_move_of_a_slab_atom_Å": 0.15, "wavenumbers_cm-1": "842i 65 75 88 109 125 141 146 166 172 208 211 222 236 239 244 248 253 258 267 281 307 309 346 357 369 396 405 412 426 434 483 517 550 560 574 619 639 691 808 823 831 836 842 885 941 964 983 992 1002 1009 1068 1074 1105 1108 1172 1198 1234 1241 1246 1255 1344 1351 1355 1368 1384 1395 1403 1421 1422 1429 1457 1465 1673 2643 2882 2894 2921 2929 2945 2977 3015 3016 3017 3037 3049 3052", "structure_Å": "Mo1 0.00 0.00 1.06; C2 0.57 4.08 2.60; H3 1.09 3.58 3.44; H4 1.42 4.51 2.00; H5 -0.05 4.90 3.00; C6 -0.25 3.08 1.83; O7 0.52 2.00 1.42; C8 -1.64 2.95 2.13; H9 -2.04 3.65 2.87; C10 -2.49 1.84 1.77; C11 -3.84 1.78 2.32; H12 -4.08 0.80 2.76; H13 -4.07 2.60 3.01; H14 -5.01 1.73 1.53; O15 -1.95 0.59 1.44; C16 -0.63 -3.82 3.19; H17 -0.12 -4.80 3.16; H18 -0.69 -3.48 4.24; H19 -1.66 -3.97 2.82; C20 0.10 -2.82 2.33; O21 -0.64 -1.72 1.96; C22 1.52 -2.72 2.37; H23 2.03 -3.63 2.68; C24 2.37 -1.57 2.33; C25 3.62 -1.48 3.15; H26 4.31 -0.71 2.74; H27 4.15 -2.44 3.15; H28 3.39 -1.20 4.19; O29 1.87 -0.36 1.88; Mo(s) -0.11 -0.65 -1.45; Mo(s) -2.18 0.95 -0.70; Mo(s) 0.28 2.35 -0.66; Mo(s) 0.01 -2.84 0.14; Mo(s) 2.43 -1.50 0.13; Mo(s) -1.72 3.93 0.06; Mo(s) -4.17 2.52 0.09"}}, "notes": ["Whatever has over nine atoms other than H is in a wider cell than the rest. Each energy is taken against its own cell's clean slab."], "run_times": ["a search for a fragment's poses with the learned potential PET-MAD (128 atoms): 1,627 s on 16 vCPUs (AMD EPYC).", "a search for a step's saddles with the learned potential PET-MAD (128 atoms): 1,011 s on 16 vCPUs (AMD EPYC).", "a run of our DFT code that needed more memory (128 atoms): 1,535 s on 16 vCPUs (AMD EPYC).", "rev-vdW-DF2 search for a saddle and its ends in our DFT code, with the learned potential PET-MAD choosing the steps (128 atoms): 2,195 s on 32 vCPUs (AMD EPYC).", "rev-vdW-DF2 relaxation of a slab in our DFT code (99 atoms): 82 s on 16 vCPUs (AMD EPYC).", "rev-vdW-DF2 single point on a slab in our DFT code, with a search for lower electronic states, 3 runs (99 to 128 atoms): 57 to 800 s each on 16 vCPUs (AMD EPYC).", "r²SCAN+rVV10 single point on a slab in our DFT code, with a search for lower electronic states, 2 runs (99 to 128 atoms): 197 to 8,768 s each on 16 vCPUs (AMD EPYC, Intel Xeon).", "optB88-vdW single point on a slab in our DFT code, with a search for lower electronic states, 2 runs (99 to 128 atoms): 90 to 817 s each on 16 vCPUs (AMD EPYC, Intel Xeon).", "RPBE single point on a slab in our DFT code, with a search for lower electronic states, 2 runs (99 to 128 atoms): 51 to 519 s each on 16 vCPUs (AMD EPYC).", "searches for saddles and their ends with a learned potential, and not DFT (128 atoms): 16 s on one shared H100.", "rev-vdW-DF2 force constants of an adsorbate by finite differences in our DFT code, 5 runs (128 atoms): 3,226 to 9,380 s each on 16 vCPUs (AMD EPYC, Intel Xeon)."]}